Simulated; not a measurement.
{"formula": "Ti5VC4", "space_group": "C2/m", "property": "optical response and colour of a metal", "method": {"name": "r²SCAN", "program": "our DFT code", "known_error": "In our tests on 21 metals, its reflectance near 633 nm missed the measured one by 4 percentage points in the median, but by 19 to 28 in copper, TiN and AuAl₂, and in an earlier test by 38 in VN."}, "notes": ["The spectrum is that of independent particles, without local fields or spin–orbit coupling. The free electrons' damping isn't calculated, but taken as 0.1 eV. The transitions between bands are smeared by 0.1 eV, and their lifetimes, which would smooth peaks and dips, are left out.", "A reflectance is a flat surface's at normal incidence, and the colour is that of its mirror reflection in daylight. They and ε are means over polarisations. The film is free-standing and has that mean ε, and the sunlight is AM1.5G. The sphere is far smaller than the wavelength, and a value for a range is a mean over photon energy.", "The lowest plasmon is taken as the first energy at which ε₁ rises through zero with an ε₂ under 2, or under 5 if that zero is sharp. The strongest peak of energy loss can lie far higher. Over 8 eV ε₁ often grazes zero, so the plasmon can be many eV wide, and another zero could have counted. Its energy hasn't been tested against measurement."], "structure": {"cell": {"a": 13.105, "b": 3.054, "c": 6.039, "beta": 104.45}, "sites": [["Ti", "2a", 0, 0, 0], ["Ti", "4i", 0.3357, 0, 0.6484], ["Ti", "4i", 0.3376, 0, 0.1776], ["V", "2c", 0, 0, 0.5], ["C", "4i", 0.1684, 0, 0.5933], ["C", "4i", 0.4987, 0, 0.2515]], "relaxed_in": "r²SCAN", "starting_structure": "a calculated one from the Alexandria database"}, "values": {"unscreened_plasma_energy_of_free_electrons_eV": 2.59, "least_unscreened_plasma_energy_over_polarisations_eV": 2.2, "polarisation_of_plasmon_and_onset": "in the direction in which the crystal conducts best", "lowest_plasmon_eV": 12.65, "interband_onset_eV": null, "reflectance_percent": {"450 nm": 45, "550 nm": 46, "633 nm": 52, "650 nm": 54}, "permittivity_at_633_nm": {"ε1": -1.4, "ε2": 17}, "interband_ε2": {"0.5 eV": 69, "0.75 eV": 49, "1 eV": 32, "1.25 eV": 24, "1.5 eV": 24, "2 eV": 16, "3 eV": 13, "5 eV": 9.1}, "plasmonic_quality_−ε1/ε2_at_633_nm": 0.09, "colour_CIELAB": {"L*": 74, "a*": 3, "b*": 2, "C*": 3}, "sunlight_absorbed_by_an_opaque_piece_percent": 46, "daylight_through_a_10_nm_film_percent": 30, "width_of_hyperbolic_range_eV": 0.0, "absorption_of_a_small_sphere_in_water_um2_per_um3": {"400 to 700 nm": 15, "700 to 1350 nm": 5.3}, "mean_interband_ε2_from_800_to_2500_nm": 37}, "ground_state": {"method": "r²SCAN", "program": "our DFT code", "energy_above_hull_meV_per_atom": 109, "magnetic_order": "none"}, "repeats": [{"of": "a metal's optical spectrum", "report": ["Where the record gives no value, any figure that this repeat has for it isn't a value either.", "Optical spectrum by independent particles, in VASP with r²SCAN, on the structure that r²SCAN relaxed in our DFT code, without local fields or spin–orbit coupling. It takes from our DFT code what the highest bands add to ε₁. The free electrons' damping isn't calculated, but taken as 0.1 eV. VASP smears the transitions by 0.25 eV, against 0.1 in our DFT code, so more of the lowest ones' absorption can show at 0.5 eV.", "The free electrons' plasma energy is 2.54 eV (2.9 along b, 2.5 at 38° from c and 2.2 at 23° from a). The plasmon is given for light polarised in the direction in which the crystal conducts best. That polarisation's ε₁ first rises through zero at 1.23 eV, but with an ε₂ of 22 that is too damped to count as a plasmon. The lowest zero that is sharp, or has little loss, is the plasmon at 12.64 eV.", "The transitions between bands give a mean ε₂ of 68 at 0.5 eV, 34 at 1 eV, 17 at 2 eV, 13 at 3 eV and 9.3 at 5 eV. Up to 8 eV, it has a peak of 11 at 5.7 eV. For light polarised in the direction in which the crystal conducts best, their ε₂ is already over 1 at 0.3 eV, the lowest energy that is looked at, so no onset is given. A clear window, in which it stays under 1 just above the plasmon, is looked for only where the plasmon lies under 5 eV.", "At 633 nm (1.96 eV) the mean ε is 0.17 + 18i, which carries no surface plasmon at this wavelength, so that the quality −ε₁/ε₂ counts as 0, and a flat surface reflects 51%, as a mean over polarisations. By axis, ε is −3.7 + 20i perpendicular to the bc plane, 1.6 + 18i along c and 2.7 + 14i along b. With the polarisation, the reflectance runs from 45 to 58%, a contrast of 12 points by the unrounded values.", "It reflects 45% at 450 nm, 47% at 550 nm and 52% at 650 nm. In daylight that is a lightness L* of 74, with a* = 2 (red is positive and green negative) and b* = 3 (yellow is positive and blue negative), for a chroma of 3.", "An opaque piece absorbs 46% of sunlight (AM1.5G), and a free film 10 nm thick, with its ε averaged over directions, would pass 28% of daylight.", "A sphere of it in water, far smaller than the wavelength, has a cross-section for absorption, in μm² for each μm³, of 15 from 400 to 700 nm and 5.3 from 700 to 1350 nm, as means over photon energy. It has no strong, clear peak between 0.5 and 5 eV, but rises to 44 by 5 eV. The sphere's plasmon needs ε₁ near −3.5 and a small ε₂.", "From 800 to 2500 nm the transitions between bands give a mean ε₂ of 37. Within that range their ε₂ is 68 at 0.5 eV, 48 at 0.75 eV, 34 at 1 eV, 26 at 1.25 eV and 25 at 1.5 eV.", "From 0.3 eV, the lowest energy that is looked at, to 1.23 eV, ε₁ is negative for one polarisation and positive for another, and that is the widest of several such stretches. But to count as hyperbolic it has to be larger in size than ε₂ in both, and no such range is 0.05 eV wide. Within that stretch it comes nearest at 0.60 eV, where ε is −16 + 64i along b and 16 + 66i at 3° from a.", "These values are from the mean of the spectra on several k-meshes, whose plasma energies are 2.5, 2.5 and 2.6 eV."]}], "notes_on_the_results": {"notes": ["The free electrons' plasma energy is 2.59 eV (3.0 along b, 2.6 at 43° from c and 2.2 at 28° from a). The plasmon is given for light polarised in the direction in which the crystal conducts best. That polarisation's ε₁ first rises through zero at 1.16 eV, but with an ε₂ of 19 that is too damped to count as a plasmon. The lowest zero that is sharp, or has little loss, is the plasmon at 12.65 eV.", "Up to 8 eV, the mean ε₂ of the transitions between bands has a local peak of 11 at 5.6 eV. For light polarised in the direction in which the crystal conducts best, the ε₂ of the transitions between bands is already over 1 at 0.3 eV, the lowest energy that is looked at, so no onset is given. A clear window, in which it stays under 1 just above the plasmon, is looked for only where the plasmon lies under 5 eV.", "At 633 nm, by axis, ε is −6.4 + 19i perpendicular to the bc plane, 0.63 + 17i along c and 1.4 + 14i along b. Depending on the polarisation, the reflectance runs from 46 to 60%, a contrast of 14 points.", "The absorption of a small sphere of it in water has no strong, clear peak between 0.5 and 5 eV, but rises to 44 μm² per μm³ by 5 eV. The sphere's plasmon needs ε₁ near −3.5 and a small ε₂.", "From 3.83 eV to 4.79 eV, ε₁ is negative for one polarisation and positive for another, and that is the widest of several such stretches. But to count as hyperbolic it has to be larger in size than ε₂ in both, and no such range is 0.05 eV wide. Within that stretch it comes nearest at 4.44 eV, where ε is −0.74 + 9.8i perpendicular to the bc plane and 1.7 + 9.8i along c."]}, "run_times": {"this_property": ["Our DFT code, r²SCAN single point with independent-particle optics (10 atoms, 525 k-points, 69 empty bands): 31 min on 4 vCPUs (AMD EPYC)."]}}